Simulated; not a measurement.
{"formula": "BiMnIn2Se6", "space_group": "C2/c", "property": "orbital make-up of the electronic states", "method": {"name": "r²SCAN+rVV10, with Löwdin's projections of the states", "program": "our DFT code", "known_error": "In our tests on 61 crystals, our DFT code and VASP agreed within 0.05 eV on a centre and 1 point on a share nine times in ten, but another choice of orbitals often changes a share by 10 to 60% of itself, and typically moves a centre by 0.1 eV, or by 0.3 for an early metal's d and 0.7 for a metal's p."}, "notes": ["Our DFT code projects the states on free atoms' orbitals, made orthogonal by Löwdin's method, and our own script averages over energy, so counts and shares are approximate.", "A shell's centre is the mean energy of the middle 80% of its filled states, over all its element's atoms, and its marks are the means around their 10% and 90% points. Its count includes its share of the bonds, so a formally empty shell has one too.", "Energies are from the Fermi level, and states are counted down to −12 eV, or −17 for Bi 6s, Bi 6p, In 5s, In 5p and Se 4p. A shell may have gaps between its marks, so its centre is a mean and needn't be a level. Weight in a distant band can pull a mark far out, and the centre too.", "Densities of states are of both spins, and are converged to about 5%, except beside narrow peaks and in dips. Those at the Fermi level are averaged over about 0.1 eV, so beside a steep edge they take in its tail.", "The rest of the states lies in shells that aren't named, such as most elements' outer s, or in no orbital, as between the atoms. Most metals' empty p shells aren't projected on, so their neighbours' counts and shares take in part of that weight.", "These states are calculated without spin–orbit coupling, which would split Bi 6p, In 5p and Se 4p.", "The remaining notes are on the crystal's structure and ground state.", "Without a U, r²SCAN+rVV10 can turn an insulating sulfide or selenide with moments into a metal, as r²SCAN did GaV₄S₈ in our tests, though most such metals had no gap in HSE06 either.", "r²SCAN+rVV10 can give a metal moments that are too large, or that the real one lacks, and can choose the wrong order."], "values": {"filled_shells": {"Bi 6s": {"electrons_per_atom": 2.0, "centre_eV": -10.31, "lower_mark_eV": -13.7, "upper_mark_eV": -3.5}, "Bi 6p": {"electrons_per_atom": 2.3, "centre_eV": null, "lower_mark_eV": null, "upper_mark_eV": -1.9}, "Mn 3d": {"electrons_per_atom": 5.3, "centre_eV": -3.35, "lower_mark_eV": -4.3, "upper_mark_eV": -1.5}, "In 5s": {"electrons_per_atom": 1.0, "centre_eV": -6.4, "lower_mark_eV": -13.1, "upper_mark_eV": -3.3}, "In 5p": {"electrons_per_atom": 1.6, "centre_eV": null, "lower_mark_eV": null, "upper_mark_eV": -1.6}, "Se 4p": {"electrons_per_atom": 4.6, "centre_eV": -2.57, "lower_mark_eV": -5.1, "upper_mark_eV": -0.7}}, "states_at_the_fermi_level_per_eV_per_atom": 0.13, "mean_states_per_eV_per_atom_in_ranges_from_the_fermi_level": {"−1.5 to 0 eV": 0.61, "−0.3 to 0 eV": 0.2, "0 to 0.3 eV": 0.21, "0 to 1.5 eV": 0.11}, "shares_at_the_fermi_level_percent": {"Se 4p": 72, "Mn 3d": 18, "In 5p": 2, "In 5s": 1, "Bi 6s": 1, "Bi 6p": 1, "the rest": 4}, "states_at_the_fermi_level_per_eV_per_atom_of_its_element": {"Bi 6s": 0.013, "Bi 6p": 0.011, "Mn 3d": 0.23, "In 5s": 0.007, "In 5p": 0.015, "Se 4p": 0.15}}, "structure": {"cell": {"a": 12.801, "b": 12.307, "c": 7.021, "beta": 101.39}, "sites": [["Bi", "4e", 0, 0.0953, 0.25], ["Mn", "4e", 0, 0.7395, 0.25], ["In", "8f", 0.1707, 0.4119, 0.2898], ["Se", "8f", 0.1182, 0.0995, 0.6484], ["Se", "8f", 0.1251, 0.2425, 0.0738], ["Se", "8f", 0.1329, 0.3976, 0.6383]], "relaxed_in": "r²SCAN+rVV10", "starting_structure": "a calculated one from the Alexandria database"}, "ground_state": {"method": "r²SCAN+rVV10", "program": "our DFT code", "energy_above_hull_meV_per_atom": 79, "magnetic_order": "ferromagnetic"}, "notes_on_the_results": {"notes": ["Part of Bi 6p lies far down, among the s bands, which pull its lower mark down to −11.0 eV, and can pull its centre too, which comes out at −4.06 eV, so neither is given as a value.", "Part of In 5p lies far down, among the s bands, which pull its lower mark down to −13.0 eV, and can pull its centre too, which comes out at −5.61 eV, so neither is given as a value.", "Within 1.5 eV of the Fermi level the density of states, per eV and atom and averaged over about 0.1 eV, is highest (0.90) at −1.20 eV. Unaveraged, it is under 0.002, as in a gap or a very light band, from about +0.48 to +1.23 eV."]}, "run_times": {"this_property": ["Our DFT code, r²SCAN+rVV10 single point with density of states (20 atoms, 80 k-points, 640-point k-mesh for the density of states, spin-polarised): 16 min on 16 vCPUs (Intel Xeon)."]}}